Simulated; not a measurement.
{"series": "CH3CH2I* → CH2CH2I* + H* on Ru(0001)", "what_changes": "the layer that covers the face", "about": "These values are gathered from the members' own records, and the series may have further members that aren't given here. A pair of members is compared in the methods that have both. The methods disagree on it if two put it in opposite orders, each by more than any stated margin, and it's otherwise too close to tell if one is within that margin. Signs are counted likewise. A percentage is null where the mean size is within the margin. Agreement between methods doesn't show that they're right.", "quantities": [{"quantity": "the top above the free molecule, in eV", "methods_and_checks": ["Plane-wave PAW DFT. rev-vdW-DF2 made the structures and vibrations, from starts that learned potentials proposed, and r²SCAN+rVV10, optB88-vdW and RPBE are single points on those structures. optB88-vdW is close kin to rev-vdW-DF2, so their agreement shows little. RPBE has no dispersion, so it binds large fragments too weakly, to the slab and to each other. A star marks what is adsorbed. Energies are electronic, with no zero-point energy unless they say so. PET-MAD ran with D3 dispersion. A covered cell keeps its whole layer, and no barrier to getting through that is counted. Against 15 barriers of small molecules on Ru, Rh, Ir and NiAl, derived from measurements (three are those of functionals that match molecular beams, one of them RPBE), the mean absolute error was 0.41 eV (46% of the mean size) in rev-vdW-DF2, 0.50 (55%) in r²SCAN+rVV10, 0.35 (39%) in optB88-vdW and 0.16 (18%) in RPBE. On average rev-vdW-DF2 put the 7 from the gas 0.56 eV (77%) too low, the 5 splittings on the surface 0.29 eV (31%) too low and the 3 recombinations 0.28 eV (22%) too high. In rev-vdW-DF2, 29 differences between them of over 0.2 eV (0.87 on average) were 58% off, and 86% had the right sign. So rev-vdW-DF2 missed our pass mark (0.2 eV and 25%, with differences under 50% off and 85% right in sign). RPBE met it. Trends between faces are barely tested. No measured case had a halogen, a precursor or a large ligand, or was on Mo or a silicide. That check is of clean faces. Among spectators only two values were checked, water's binding among O on Ru and CO's barrier to burning among O on Rh (with 0.44 of a layer, against the measured 0.5), and the mean absolute error was 0.18 eV (20% of the mean size) in rev-vdW-DF2, 0.33 (37%) in r²SCAN+rVV10, 0.18 (21%) in optB88-vdW and 0.27 (30%) in RPBE. These are too few for a pass."], "members": [{"member": "none", "note": "The saddle's mode hardly changes the reacting C–H distance, so it's mainly another motion, such as a turn, a slide or an approach to the slab.", "rev-vdW-DF2": -1.33, "r²SCAN+rVV10": -1.51, "optB88-vdW": -1.28, "RPBE": -0.28}, {"member": "cymene*, 1 in the cell, or 0.6 a nm² (cymene is p-cymene, C10H14)", "note": "The saddle's mode hardly changes the reacting C–H distance, so it's mainly another motion, such as a turn, a slide or an approach to the slab. Its own record lists doubts.", "rev-vdW-DF2": -1.15, "r²SCAN+rVV10": -1.3, "optB88-vdW": -1.16, "RPBE": -0.09}, {"member": "PhEt*, 2 in the cell, or 1.3 a nm² (PhEt is ethylbenzene, C8H10)", "note": "Its own record lists doubts.", "rev-vdW-DF2": -1.1, "r²SCAN+rVV10": -1.25, "optB88-vdW": -1.09, "RPBE": 0.07}, {"member": "cod*, 2 in the cell, or 1.3 a nm² (cod is 1,5-cyclooctadiene, C8H12)", "note": "The saddle's mode hardly changes the reacting C–H distance, so it's mainly another motion, such as a turn, a slide or an approach to the slab. Its own record lists doubts.", "rev-vdW-DF2": -1.12, "r²SCAN+rVV10": -1.28, "optB88-vdW": -1.13, "RPBE": -0.04}, {"member": "dmbd*, 2 in the cell, or 1.3 a nm² (dmbd is 2,3-dimethylbutadiene, C6H10)", "note": "Its own record lists doubts.", "rev-vdW-DF2": -1.15, "r²SCAN+rVV10": -1.28, "optB88-vdW": -1.15, "RPBE": -0.06}, {"member": "dmpd*, 2 in the cell, or 1.3 a nm² (dmpd is 2,4-dimethylpentadienyl, C7H11)", "note": "The saddle's mode hardly changes the reacting C–H distance, so it's mainly another motion, such as a turn, a slide or an approach to the slab. Its own record lists doubts.", "rev-vdW-DF2": -1.12, "r²SCAN+rVV10": -1.3, "optB88-vdW": -1.1, "RPBE": 0.0}, {"member": "hfac*, 2 in the cell, or 1.3 a nm² (hfac is hexafluoroacetylacetonate, C5HO2F6)", "note": "Its own record lists doubts.", "rev-vdW-DF2": -1.5, "r²SCAN+rVV10": -1.62, "optB88-vdW": -1.5, "RPBE": -0.33}, {"member": "(Cp)*, 3 in the cell, or 1.9 a nm² (Cp is cyclopentadienyl, C5H5)", "note": "The saddle's mode hardly changes the reacting C–H distance, so it's mainly another motion, such as a turn, a slide or an approach to the slab. Its own record lists doubts.", "rev-vdW-DF2": -1.13, "r²SCAN+rVV10": -1.29, "optB88-vdW": -1.12, "RPBE": 0.13}, {"member": "(EtCp)*, 3 in the cell, or 1.9 a nm² (EtCp is ethylcyclopentadienyl, C7H9)", "note": "The saddle's mode hardly changes the reacting C–H distance, so it's mainly another motion, such as a turn, a slide or an approach to the slab. Its own record lists doubts.", "rev-vdW-DF2": -1.16, "r²SCAN+rVV10": -1.29, "optB88-vdW": -1.21, "RPBE": 0.03}, {"member": "(MeCp)*, 3 in the cell, or 1.9 a nm² (MeCp is methylcyclopentadienyl, C6H7)", "note": "The saddle's mode hardly changes the reacting C–H distance, so it's mainly another motion, such as a turn, a slide or an approach to the slab. Its own record lists doubts.", "rev-vdW-DF2": -1.14, "r²SCAN+rVV10": -1.31, "optB88-vdW": -1.17, "RPBE": 0.02}, {"member": "chd*, 3 in the cell, or 1.9 a nm² (chd is 1,3-cyclohexadiene, C6H8)", "note": "On the lowest proposed path DFT couldn't converge this step's saddle, so the barrier is only an estimate, which may be too high or too low. Its own record lists doubts.", "rev-vdW-DF2": -0.28, "r²SCAN+rVV10": -0.35, "optB88-vdW": -0.19, "RPBE": 1.28}, {"member": "CH2CHCHCH2*, 2 in the cell, or 2.0 a nm²", "note": "The saddle's mode hardly changes the reacting C–H distance, so it's mainly another motion, such as a turn, a slide or an approach to the slab. Its own record lists doubts.", "rev-vdW-DF2": -1.07, "r²SCAN+rVV10": -1.23, "optB88-vdW": -1.13, "RPBE": 0.05}, {"member": "acac*, 4 in the cell, or 2.5 a nm² (acac is acetylacetonate, C5H7O2)", "note": "Its own record lists doubts.", "rev-vdW-DF2": 0.61, "r²SCAN+rVV10": 0.5, "optB88-vdW": 0.45, "RPBE": 1.63}, {"member": "CH2CHCH2*, 3 in the cell, or 2.9 a nm²", "note": "Its own record lists doubts.", "rev-vdW-DF2": -0.22, "r²SCAN+rVV10": -0.44, "optB88-vdW": -0.12, "RPBE": 1.55}, {"member": "PF3*, 3 in the cell, or 2.9 a nm²", "note": "Its own record lists doubts.", "r²SCAN+rVV10": -0.85, "optB88-vdW": -0.55, "RPBE": 0.96}, {"member": "tmm*, 3 in the cell, or 2.9 a nm² (tmm is trimethylenemethane, C4H6)", "note": "Its own record lists doubts.", "rev-vdW-DF2": 0.51, "r²SCAN+rVV10": 0.32, "optB88-vdW": 0.68, "RPBE": 2.48}, {"member": "Me-amd*, 5 in the cell, or 3.1 a nm² (Me-amd is N,N'-dimethylacetamidinate, C4H9N2)", "note": "On the lowest proposed path DFT couldn't converge this step's saddle, so the barrier is only an estimate, which may be too high or too low. Its own record lists doubts.", "rev-vdW-DF2": 0.14, "r²SCAN+rVV10": -0.14, "optB88-vdW": 0.26, "RPBE": 2.63}, {"member": "C2H5*, 5 in the cell, or 4.9 a nm²", "note": "Its own record lists doubts. ", "rev-vdW-DF2": 0.27, "r²SCAN+rVV10": 0.1, "optB88-vdW": 0.22, "RPBE": 2.01}, {"member": "I*, 5 in the cell, or 4.9 a nm²", "note": "Its own record lists doubts.", "rev-vdW-DF2": 0.34, "r²SCAN+rVV10": 0.2, "optB88-vdW": 0.42, "RPBE": 2.05}, {"member": "CH3*, 6 in the cell, or 5.9 a nm²", "note": "The saddle's mode hardly changes the reacting C–H distance, so it's mainly another motion, such as a turn, a slide or an approach to the slab. Its own record lists doubts.", "rev-vdW-DF2": -0.83, "r²SCAN+rVV10": -0.84, "optB88-vdW": -1.05, "RPBE": 0.32}, {"member": "Cl*, 6 in the cell, or 5.9 a nm²", "note": "Its own record lists doubts.", "rev-vdW-DF2": -0.05, "r²SCAN+rVV10": -0.21, "optB88-vdW": -0.03, "RPBE": 1.53}, {"member": "CO*, 10 in the cell, or 9.8 a nm²", "note": "On the lowest proposed path DFT couldn't converge this step's saddle, so the barrier is only an estimate, which may be too high or too low. Its own record lists doubts.", "rev-vdW-DF2": -0.24, "r²SCAN+rVV10": -0.47, "optB88-vdW": -0.08, "RPBE": 2.07}, {"member": "O*, 10 in the cell, or 9.8 a nm²", "note": "Its own record lists doubts.", "rev-vdW-DF2": 0.0, "r²SCAN+rVV10": -0.28, "optB88-vdW": 0.07, "RPBE": 1.55}, {"member": "F*, 12 in the cell, or 11.8 a nm²", "note": "Its own record lists doubts.", "rev-vdW-DF2": 0.45, "r²SCAN+rVV10": 0.18, "optB88-vdW": 0.49, "RPBE": 2.44}]}]}